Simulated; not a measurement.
{"formula": "Sr2Zn(BO3)2", "space_group": "C2/m", "property": "large polarons", "method": {"name": "r²SCAN, by Fröhlich's model and Feynman's solution of it, from the band masses, the Born charges and the vibrations at Γ", "program": "dft", "known_error": "In our tests on six simple semiconductors and halides, the electrons' coupling lay within 20% of the value that follows from measurements in five (listed by Devreese, arXiv:cond-mat/0004497) and was half of it in CuCl (whose measured phonon we took from memory), and holes, edges of d or f bands and compounds of Pb, Bi or Po weren't tested."}, "notes": ["Masses are in electron masses, at the polar phonons' energy from each band edge, and α is the Fröhlich coupling. The model leaves out short-range forces, which can trap a carrier whatever its α.", "The remaining notes are on the crystal's structure and ground state.", "The gap in r²SCAN is typically 20 to 30% too narrow, by our tests."], "caution": "Some of these results are doubtful; see the notes after them.", "values": {"electron_frohlich_coupling": 2.58, "electron_polaron_binding_meV": 150, "electron_polaron_mass_m_e": 0.82, "hole_frohlich_coupling": 5.52, "hole_polaron_binding_meV": null, "hole_polaron_mass_m_e": null, "mean_longitudinal_polar_phonon_meV": 56}, "structure": {"cell": {"a": 9.151, "b": 5.118, "c": 6.075, "beta": 117.88}, "sites": [["Sr", "4i", 0.2071, 0, 0.6866], ["Zn", "2a", 0, 0, 0], ["B", "4i", 0.4432, 0, 0.2366], ["O", "4i", 0.2772, 0, 0.1628], ["O", "8j", 0.0299, 0.2677, 0.2727]], "relaxed_in": "r²SCAN", "starting_structure": "a calculated one from the Open Quantum Materials Database"}, "ground_state": {"method": "r²SCAN", "program": "dft", "energy_above_hull_meV_per_atom": 10, "magnetic_order": "none"}, "notes_on_the_results": {"notes": ["ε∞ is 3.20 and ε₀ is 11.8, and 1/ε∞ − 1/ε₀, as a mean over directions, is 0.227. The longitudinal polar modes that screen most lie between 35 and 166 meV. One mean stands for them only roughly.", "Electrons, at Γ: the conductivity mass is 0.48, and α uses ⟨√m⟩² = 0.49. Summed over the polar modes, α is 2.58, and with a mean phonon of 56 meV the length √(ħ/2mω) is 11.8 Å. The polaron is bound by 150 meV, and its mass is 0.82.", "Holes, at Γ: the conductivity mass is 1.4, and α uses ⟨√m⟩² = 2.2. Summed over the polar modes, α is 5.52, and with a mean phonon of 55 meV the length √(ħ/2mω) is 5.7 Å. The polaron is bound by 333 meV, and its mass is 45. With the band's anisotropy, the coupling is taken to add to the polaron's mass as α = 8.02 would in a round band. By direction and band, the masses run from about 0.58 to 18 or more, so one mass stands for them only roughly. The polaron's binding and mass count as no value, since so strongly coupled a carrier may well trap itself and hop, which a large polaron's model doesn't describe."]}, "run_times": {"this_property": ["r²SCAN DFPT Γ-point phonons, permittivity and Born charges with their ground state (11 atoms, 72 k-points, further k-points of its own for the field's response): 17 s on 16 vCPUs (Intel Xeon).", "r²SCAN single point with band energies, 4 runs (11 atoms, 72 k-points): from 4 s (bands at 6 k-points) to 8 s (bands at 105 k-points) on 4 vCPUs (AMD EPYC), summing to 22 s.", "Together these used 6.0 vCPU-minutes."]}}